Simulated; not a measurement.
{"formula": "RbBaNpS4", "space_group": "I4mm", "property": "Bader charges", "method": {"name": "r²SCAN+rVV10, with Bader's analysis of the density", "program": "our DFT code", "known_error": "In our tests on over 100 crystals, our DFT code's and VASP's mean charges of an element differed by 0.01 e in the median, and by about 0.3 e at most, in perchlorates, where our DFT code's match a calculation with all the electrons."}, "notes": ["Sites are numbered by element in the order of the structure's list, and are given only where an element's atoms differ by 0.05 e or more.", "A Bader charge is not an oxidation state: in a salt it's usually smaller, and in an alloy it also counts how the atoms share the space.", "Our own script averages the atoms' charges, and gives any maximum of the density on a bond between two like atoms of a non-metal or metalloid to those atoms.", "The values leave out spin–orbit coupling.", "The remaining notes are on the crystal's structure and ground state.", "A partly filled 5f shell has several states in r²SCAN, and a calculation can end in one that is up to 0.1 eV per atom above the lowest, with another gap and another ranking of the magnetic orders.", "The ground state's moments on neptunium are the spins alone, without the orbital moments that spin–orbit coupling brings. The real moments on neptunium, and their order, may be quite different, or they may vanish.", "r²SCAN puts the filled 5f levels of neptunium too high and the empty ones too low, so the real gap may be much wider than r²SCAN's.", "The ground state's two gaps alone don't show whether spin–orbit coupling has inverted the bands.", "With spin–orbit coupling a gap in r²SCAN+rVV10 is usually too narrow, unless the bands are inverted, so it needn't be nearer the real one than the gap without.", "r²SCAN+rVV10 can choose the wrong magnetic order, or give one to a crystal that really has none."], "caution": "The crystal's structure or ground state is in some doubt; see the notes after the results.", "values": {"mean_charges_e": {"Rb": 0.83, "Ba": 1.55, "Np": 2.01, "S": -1.1}, "charges_of_unlike_sites_e": {"S1": -1.06, "S2": -1.08, "S3": -1.12}, "mean_basin_volumes_Å3": {"Rb": 28.1, "Ba": 29.8, "Np": 17.5, "S": 34.0}}, "structure": {"cell": {"a": 5.196, "c": 15.75}, "sites": [["Rb", "2a", 0, 0, 0], ["Ba", "2a", 0, 0, 0.2776], ["Np", "2a", 0, 0, 0.6376], ["S", "2a", 0, 0, 0.4787], ["S", "2a", 0, 0, 0.7986], ["S", "4b", 0, 0.5, 0.1471]], "relaxed_in": "r²SCAN+rVV10", "starting_structure": "a calculated one from the Alexandria database"}, "ground_state": {"method": "r²SCAN+rVV10", "program": "our DFT code", "energy_above_hull_meV_per_atom": 84, "magnetic_order": "antiferromagnetic", "kind_of_order_is_decided_in_this_method": false}, "notes_on_the_results": {"notes": ["The remaining notes are on the crystal's structure and ground state.", "The magnetic order is undecided, since the states that were compared may fill their orbitals differently.", "In its magnetic order, a distortion strains the crystal by up to 0.5% and shifts atoms by up to 0.02 Å, which is averaged out in the structure that is given."]}, "run_times": {"this_property": ["Our DFT code, r²SCAN+rVV10 single point with Bader charges (14 atoms, 108 k-points, spin-polarised): 2.7 min on 16 vCPUs (Intel Xeon)."]}}